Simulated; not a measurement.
{"property": "migration barrier of a dopant or an impurity", "host": "GaN", "host_structure": "wurtzite", "guest": "H", "defect": "interstitial H", "charge": 1, "unpaired_electrons": 0, "choice_of_charge": "A rough first look in r²SCAN tried the charges +1 and −1. This one was taken as the lowest of those over part of the gap. It needn't be the stable one at a given Fermi level.", "definition": "The highest point of the lowest path that was found on which the guest can travel without end in at least one direction, counted from the defect's lowest form (a form is a relaxed local minimum), at a fixed charge and spin. As for diffusion in equilibrium, the path needn't pass through that form, though a guest that starts there has to get out of it first. The guest may take a host atom's site while that atom stays beside it (within 3.3 Å for the lowest form, unless the path has a lower one, and about 4.7 Å on the way, or 0.3 Å more in the larger cell). It leaves out the energy to form the defect, and any trapping at others.", "method": "Plane-wave PAW DFT in our DFT code, on the host's r²SCAN lattice, with the supercell fixed and all atoms free. Forms were relaxed from many starts and joined by climbing-image elastic bands, in r²SCAN at 420 eV, in 96 sites with one mean-value k-point. The search then went on from its low forms and hops in 300 sites with one mean-value k-point. In all it took 76 relaxations and 60 bands in r²SCAN. r²SCAN's barrier is from single points on the deciding structures, at 520 eV with 2×2×2 k-points. HSE06's adds to each of those the change from r²SCAN to HSE06 in the 96-site cell, where both relaxed the forms and the bands. HSE06 had no search of its own. The barrier has no spin polarisation. Single points at 420 eV, with the searches' k-points, then tested the lowest form and the highest saddle against r²SCAN's triplet and, if that lay under 2.5 eV above, against a start with opposite spins. Warnings about magnetism can come from those. A charged cell has a uniform background, and no correction, which would nearly cancel in a barrier. There is no zero-point, thermal, spin–orbit or added dispersion term.", "known_errors": "Against measured barriers of interstitials, r²SCAN missed 13 in covalent semiconductors, mostly silicon, by 0.11 eV on average (at worst 0.75 too low); 5 of H, Li and He in TiO₂, SnO₂ and In₂O₃ by 0.42 eV on average (at worst 1.15 too low); and 10 loosely measured ones, most in nitrides, by 0.43 eV on average (at worst 1.15 too low). HSE06 did about as well. None was of a halogen or in HfO₂, ZrO₂ or Al₂O₃, and a measured barrier can include trapping or be along a harder direction. The search can miss a lower form or path. A second one, with other random starts and twice the effort, moved 3 of 97 barriers by over 0.1 eV. VASP, on the same structures, came within 0.02 eV of 18 r²SCAN barriers of closed-shell defects in hosts with a gap, on average, and 0.11 at worst.", "migration_barrier_eV": {"r2SCAN": 1.02, "HSE06": 1.06}, "r2SCAN_barrier_is_for_travel": "within the (0 0 1) plane", "directions": {"about": "These are r²SCAN's as relaxed, and those by extent count from form A. Directions and planes are in the conventional cell, and stand for their equivalents, which together may span more dimensions than one path does. All but the lowest had a lighter search, and so are upper bounds.", "r2SCAN_barriers_by_extent_of_travel_eV": {"within the (0 0 1) plane": 1.02, "in all three dimensions": 1.15}}, "path": {"about": "Structures and energies here are r²SCAN's as relaxed, before the final single points, and energies count from form A. A letter stands for all of a form's copies by symmetry, and a hop may be taken either way. Up to five of the lowest forms are listed, with those on the path. Other atoms than those named may lie well off their sites.", "forms": {"A": {"r2SCAN_energy_eV": 0.0, "is": "H 0.8 Å from a site of N. Nearest to the guest are 1 N at 1.01 Å."}, "B": {"r2SCAN_energy_eV": 0.13, "is": "H between the sites. Nearest to the guest are 1 N at 1.03 Å."}, "C": {"r2SCAN_energy_eV": 0.18, "is": "H 0.9 Å from a site of N. Nearest to the guest are 1 N at 1.02 Å and 1 Ga at 1.86 Å."}, "D": {"r2SCAN_energy_eV": 0.29, "is": "H between the sites. Nearest to the guest are 1 N at 1.03 Å."}}, "hops": [{"hop": 1, "between": ["A", "C"], "largest_moves": "H by 2.4 Å", "r2SCAN_energies_along_it_eV": [0.0, 0.12, 0.15, 1.02, 0.25, 0.14, 0.18], "is_the_highest": true}, {"hop": 2, "between": ["A", "C"], "largest_moves": "H by 1.1 Å", "r2SCAN_energies_along_it_eV": [0.0, 0.05, 0.17, 0.15, 0.18]}], "a_sequence_of_hops_that_repeats": [1, 2], "at_the_highest_saddle": "Nearest to the guest are 2 N at 1.41 Å and 1 Ga at 1.77 Å."}, "r2SCAN_as_relaxed_by_sites_in_the_supercell_eV": {"96": 1.02, "300": 1.02, "96, for the larger cell's form and saddle": 1.02}, "structures": {"about": "The cells are the host's r²SCAN ones. The atoms are those within 4.5 Å of the guest, in Å from it, as r²SCAN relaxed them. The saddle needn't lie beside the lowest form.", "space_group": "P6_3mc (186)", "conventional_cell_ang": [[3.183, 0.0, 0.0], [-1.591, 2.757, 0.0], [0.0, 0.0, 5.183]], "supercell_ang": [[0.0, 0.0, 15.55], [15.915, 0.0, 0.0], [-7.957, 13.783, 0.0]], "lowest_form": ["H 0.00 0.00 0.00", "N 0.00 0.00 1.01", "Ga 0.00 0.00 -1.91", "Ga 1.65 0.95 1.45", "Ga 0.00 -1.90 1.45", "Ga -1.65 0.95 1.45", "N 0.00 -1.88 -1.90", "N 1.63 0.94 -1.90", "N -1.63 0.94 -1.90", "N 3.18 0.00 0.75", "N 1.59 -2.75 0.75", "N 1.59 2.75 0.75", "N -1.59 2.75 0.75", "N -1.59 -2.75 0.75", "N -3.18 0.00 0.75", "Ga 1.60 -2.76 -1.20", "Ga 3.19 -0.01 -1.20", "Ga -1.60 -2.76 -1.20", "Ga 1.59 2.77 -1.20", "Ga -1.59 2.77 -1.20", "Ga -3.19 -0.01 -1.20", "N 0.00 -1.85 3.38", "N 1.60 0.92 3.38", "N -1.60 0.92 3.38", "Ga 3.18 -1.84 1.40", "Ga 0.00 3.68 1.40", "Ga -3.18 -1.84 1.40", "Ga 0.00 0.00 4.00", "N 3.18 -1.84 -1.85", "N 0.00 3.67 -1.85", "N -3.18 -1.84 -1.85", "Ga 1.67 0.97 -3.88", "Ga 0.00 -1.93 -3.88", "Ga -1.67 0.96 -3.88", "N 0.00 0.00 -4.35"], "highest_saddle": ["H 0.00 0.00 0.00", "N -0.90 1.07 0.17", "N 0.48 -1.31 0.17", "Ga -1.26 -0.73 1.01", "Ga 0.60 2.17 0.87", "Ga 2.18 -0.57 0.87", "Ga 0.53 -1.51 -1.81", "Ga -1.05 1.22 -1.81", "N 2.17 1.25 0.20", "N -1.07 -0.62 -2.42", "Ga 2.15 1.24 -1.76", "N -1.08 -0.62 2.88", "N -2.72 -1.57 0.20", "N 2.13 -0.60 -2.39", "N 0.55 2.15 -2.39", "Ga 0.53 -3.34 0.84", "Ga -2.63 2.13 0.84", "Ga -2.66 -1.53 -1.77", "N 2.13 -0.60 2.80", "N 0.55 2.15 2.80", "Ga 0.55 -1.52 3.46", "Ga -1.04 1.24 3.46", "N 0.55 3.98 0.20", "N 3.72 -1.52 0.20", "N 0.54 -3.36 -2.38", "N -2.64 2.14 -2.38", "Ga 2.15 1.24 3.45", "N 0.54 -3.34 2.78", "N -2.62 2.13 2.78", "N -1.05 -4.25 0.20", "N -4.21 1.21 0.20", "Ga 3.73 -1.52 -1.76", "Ga 0.55 3.99 -1.76", "Ga -2.68 -3.40 0.85", "Ga -4.29 -0.62 0.85", "Ga 3.76 2.17 0.84"]}, "warnings_in_any_run_including_those_set_aside": {"cutoff_below_recommended": "The cutoff of 420 eV is below the recommended 500 eV.", "barrier_in_doubt": "The path is highest at an end point, so it has no barrier, to the accuracy of force_tolerance.", "neb_end_point": "The last end point is at least 0.039 eV higher than another geometry on the same side of the energy maximum, so the barrier from this end point is underestimated.", "lost_moment": "An atom or the cell lost its initial magnetic moment."}, "run_times": ["a first look at one charge, with several r²SCAN relaxations side by side, in our DFT code (97 atoms): 174 s on 16 vCPUs (AMD EPYC).", "a stretch of the search, which is many r²SCAN relaxations and elastic bands, in our DFT code, 2 runs (97 to 301 atoms): 4,541 to 4,779 s each on 16 vCPUs (AMD EPYC).", "r²SCAN single point, in our DFT code, 2 runs (97 atoms): 19 to 28 s each on 16 vCPUs (AMD EPYC).", "r²SCAN single point, at the higher cutoff and on the finer mesh, in our DFT code, 5 runs (301 atoms): 376 to 420 s each on 16 vCPUs (AMD EPYC).", "relaxations in r²SCAN and then in HSE06, in our DFT code, 3 runs (97 atoms): 92 to 112 s each on 16 vCPUs (AMD EPYC).", "elastic bands in r²SCAN and then in HSE06, with their ends' relaxations, in our DFT code, 2 runs (97 atoms): 357 to 554 s each on 16 vCPUs (AMD EPYC).", "HSE06 single point, in our DFT code (97 atoms): 70 s on 16 vCPUs (AMD EPYC).", "r²SCAN single points that test a closed shell against spin-polarised states, in our DFT code, 3 runs (97 to 301 atoms): 55 to 451 s each on 16 vCPUs (AMD EPYC)."]}